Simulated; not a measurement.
{"formula": "BaNi4Bi12", "space_group": "Im-3", "property": "electric field gradients and quadrupole couplings", "method": {"name": "r²SCAN+rVV10", "program": "our DFT code", "known_error": "In our tests on 74 crystals, 83 quadrupole couplings of various elements lay typically 10% from the measured ones, and within 25% four times in five, though small ones can be far off."}, "notes": ["The gradients are for atoms at rest. Vzz is the tensor's principal value of largest size. A coupling is the size of eQVzz/h, for the isotope's tabulated quadrupole moment Q (Stone, IAEA, INDC(NDS)-0833, 2021, and for Bi arXiv:2503.19488). The gradients are calculated with harder PAW data than usual, which can change the gradients at elements other than Bi by about a tenth.", "Spin–orbit coupling is left out, which can move the gradients at and beside Bi. In our tests it moved some heavy elements' by next to nothing, and Bi's in Bi₂Se₃ by over half.", "The gradient at Ni is less sure than the known error says. In our repeats of gradients over 0.3 × 10²¹ V/m² that passed our other checks, our DFT code's and VASP's sizes differed by over a quarter at 17 of 48 sites of Ni and 12 of 44 of Ir, against 4% of all others."], "caution": "Some of these results are doubtful; see the notes after them.", "values": {"sites": {"Ba": {"Vzz_1e21_V_per_m2": 0.0}, "Ni": {"Vzz_1e21_V_per_m2": -0.86, "asymmetry": 0.0, "isotope": "61Ni", "quadrupole_coupling_size_MHz": 3.37, "highest_NQR_line_MHz": 1.69}, "Bi": {"Vzz_1e21_V_per_m2": -19.9, "asymmetry": 0.65, "Vzz_axis": "along ⟨100⟩", "isotope": "209Bi", "quadrupole_coupling_size_MHz": 203, "highest_NQR_line_MHz": 32.7}}}, "structure": {"cell": {"a": 9.655}, "sites": [["Ba", "2a", 0, 0, 0], ["Ni", "8c", 0.25, 0.25, 0.25], ["Bi", "24g", 0, 0.1652, 0.3359]], "relaxed_in": "r²SCAN+rVV10", "starting_structure": "a calculated one from the Alexandria database"}, "ground_state": {"method": "r²SCAN+rVV10", "program": "our DFT code", "energy_above_hull_meV_per_atom": 9, "magnetic_order": "none"}, "notes_on_the_results": {"notes": ["By Löwdin's projections, Bi's p orbital along the axis of Vzz holds 1.15 electrons, and the two across it 1.04 each on average. These counts move charge from anions to cations, so they compare only between sites with like neighbours, and to about 0.03 electron. In our tests an imbalance of under 0.2 electron followed the gradient poorly.", "At Ni, a coarser mesh of k-points may change the gradient by up to a quarter, or by 0.04 × 10²¹ V/m² where it is small."]}, "run_times": {"this_property": ["Our DFT code, r²SCAN+rVV10 single point with electric field gradients, 2 runs (17 atoms, 800 eV cutoff): 44 s (6×6×6 k-mesh) and 72 s (8×8×8 k-mesh) on 16 vCPUs (AMD EPYC).", "Our DFT code, r²SCAN+rVV10 single point (17 atoms, 6×6×6 k-mesh): 17 s on 16 vCPUs (AMD EPYC).", "Together these used 35 vCPU-minutes."]}}